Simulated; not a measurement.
{"formula": "C16H22O14P4Pr2", "space_group": "P-1", "property": "effective masses", "method": {"name": "r²SCAN+rVV10 without spin–orbit coupling or phonons, as the bare bands' conductivity masses, averaged over each edge's carriers at 300 K", "program": "Our DFT code and BoltzTraP2 26.3.1"}, "notes": ["A carrier's mass is the harmonic mean over directions.", "The distance to the next band is the least at one k-point, among the states within 0.1 eV of the edge.", "Real 4f levels, which are left out, can lie within the gap, and then take the place of a band edge.", "Values are capped at 50 mₑ. A heavier mass is only rough, and the interpolation's noise can make it far too light.", "The remaining notes are on the crystal's structure and ground state.", "Pr is calculated as trivalent, with its 4f electrons held in the core, so their moment and levels are left out. Its PAW file is pslibrary's, regenerated with an added f projector that was set by agreement with VASP.", "Pr's filled 4f level can really lie above the anions' bands, and narrow the gap greatly.", "The gap in r²SCAN+rVV10 is usually too narrow, unless a real 4f level lies inside it."], "caution": "Some of these results are doubtful; see the notes after them.", "values": {"electron_mass_mₑ": 1.8, "electron_masses_by_direction_mₑ": {"at 8° from b": 0.92, "at 11° from the normal to the bc plane": 1.8, "normal to the ab plane": "over 50"}, "electron_density_of_states_mass_mₑ": 2.9, "effective_density_of_conduction_states_at_300_K_per_cm3": 1.2e+20, "conduction_bottom_at": "Γ", "distance_to_the_next_conduction_band_eV": 0.3, "hole_mass_mₑ": 3.9, "hole_masses_by_direction_mₑ": {"at 2° from b": 1.4, "at 9° from the normal to the ab plane": 19, "at 2° from the normal to the bc plane": 45}, "hole_density_of_states_mass_mₑ": 5.4, "effective_density_of_valence_states_at_300_K_per_cm3": 3.1e+20, "valence_top_at": "Γ", "distance_to_the_next_valence_band_eV": 0.31}, "structure": {"cell": {"a": 5.63, "b": 9.496, "c": 11.559, "alpha": 73.36, "beta": 80.06, "gamma": 77.74}, "sites": [["Pr", "2i", 0.1531, 0.1808, 0.4865], ["H", "2i", 0.1021, 0.6845, 0.1999], ["H", "2i", 0.1613, 0.7194, 0.8542], ["H", "2i", 0.1947, 0.2326, 0.838], ["H", "2i", 0.2165, 0.0363, 0.1557], ["H", "2i", 0.3338, 0.4735, 0.1227], ["H", "2i", 0.3307, 0.6943, 0.3663], ["H", "2i", 0.3502, 0.858, 0.3613], ["H", "2i", 0.3941, 0.338, 0.9625], ["H", "2i", 0.4316, 0.8862, 0.016], ["H", "2i", 0.439, 0.7611, 0.8718], ["H", "2i", 0.4783, 0.5679, 0.6705], ["C", "2i", 0.0331, 0.4209, 0.9109], ["C", "2i", 0.0705, 0.3394, 0.8145], ["C", "2i", 0.12, 0.0213, 0.0876], ["C", "2i", 0.1254, 0.9137, 0.9192], ["C", "2i", 0.1875, 0.485, 0.0687], ["C", "2i", 0.22, 0.408, 0.9801], ["C", "2i", 0.2415, 0.9366, 0.0081], ["C", "2i", 0.2595, 0.812, 0.8418], ["P", "2i", 0.1934, 0.4457, 0.6695], ["P", "2i", 0.3251, 0.874, 0.6784], ["O", "2i", 0.041, 0.5993, 0.6394], ["O", "2i", 0.0861, 0.9241, 0.6183], ["O", "2i", 0.2225, 0.3522, 0.5809], ["O", "2i", 0.234, 0.7905, 0.3731], ["O", "2i", 0.4673, 0.0054, 0.6325], ["O", "2i", 0.4612, 0.4602, 0.687], ["O", "2i", 0.4896, 0.7384, 0.6435]], "relaxed_in": "r²SCAN+rVV10", "starting_structure": "a measured one from the Crystallography Open Database"}, "ground_state": {"method": "r²SCAN+rVV10", "program": "our DFT code", "energy_above_hull_meV_per_atom": 95, "magnetic_order_without_4f_moments": "none"}, "notes_on_the_results": {"notes": ["Electrons, whose edge lies at Γ: 0.92 mₑ at 8° from b, 1.84 at 11° from the normal to the bc plane and 2600 normal to the ab plane, with a harmonic mean of 1.84. Their density-of-states mass, with all bands and valleys, is 2.86 mₑ. At the edge's own wavevector, the next band lies 0.44 eV higher. Among the states within 0.1 eV of the edge, that vertical distance falls to about 0.30 eV."], "on_the_method": {"known_error": "We have no test on bands as narrow as its holes', whose masses depend strongly on the functional, and whose real carriers often hop as small polarons."}}, "run_times": {"this_property": ["Our DFT code, r²SCAN+rVV10 single point with band energies, 5 runs (58 atoms, 24 k-points): from 25 s (bands at 58 k-points) to 63 s (bands at 320 k-points) on 16 vCPUs (AMD EPYC), summing to 3.9 min.", "BoltzTraP2, band interpolation and Boltzmann transport (58 atoms, 4 bands, 590 irreducible k-points): 4 s on 4 vCPUs (Intel Xeon).", "Together these used 62 vCPU-minutes."]}}